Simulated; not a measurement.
{"property": "capture of carriers at a defect's level", "host": "4H-SiC", "formula": "SiC", "space_group": "P6_3mc", "defect": "B on a site of C next to Si on a site of C", "symbol": "B_C–Si_C", "level": "(0/-1)", "lies_on": "the quasi-cubic site of C and the quasi-cubic site of C", "series": ["Capture at the levels of B_C–Si_C in 4H-SiC", "Capture at the (0/-1) level of B_C in 4H-SiC, alone and with a neighbouring defect", "Capture at the (0/-1) level of Si_C in 4H-SiC, alone and with a neighbouring defect"], "method": "Every value is calculated by DFT, and not measured, in our plane-wave PAW DFT code. Each is under its method's name: the screened hybrid HSE06; DD-r²SCAN, which is r²SCAN with a share of 1/ε∞ = 0.151 of unscreened exact exchange; the middle-range hybrid HISS; or plain r²SCAN, whose gap is too narrow. The cell has 160 sites, on r²SCAN's lattice, with a shifted 2×2×2 k-mesh and smooth cutoffs centred on 390 eV (HSE06, DD-r²SCAN, HISS and r²SCAN). Each charge's start came from a search of many sites, shapes and spins in r²SCAN and HSE06, on an earlier build. HSE06 relaxed those starts. To find two states that a downhill path joins, one charge's structure is then given the other charge and relaxed. Each method relaxed both states at those spins, and followed each along the line through the minima, with closed shells kept unpolarised. Lower electronic states were searched for at both minima's structures, and not at the other points. The points take a looser SCF tolerance than the default, which moved a test's energy by under 0.2 meV. Where the carrier leaves its orbital on the defect, the difference of the two curves is extended as a straight line. Levels have Kumagai and Oba's correction (Phys. Rev. B 89, 195205), and count from that method's own band edges. The ions beyond the cell are added, as a second vibration that a point charge displaces, to the relaxation energies, Huang–Rhys factors, light, barriers and cross-sections. Cross-sections follow Alkauskas, Yan and Van de Walle (Phys. Rev. B 90, 075202), on each method's anharmonic curves. All take HSE06's electron–phonon coupling with the bands within 26 meV of the edge, uncorrected for the cell's charge, and a point charge's Sommerfeld factor at HSE06's harmonic mean mass. That analysis is by our own code. There is no spin–orbit coupling, dispersion term, vibrational entropy or narrowing of the gap by vibrations.", "lab_check": {"result": "This kind missed most of the marks that were set before it was compared with measurements. Only its levels passed. The figures are HSE06's, mostly for Si, Ge and GaN, and no gate oxide or silicon nitride was checked.", "levels": "Passed in HSE06 and DD-r²SCAN, and missed in the other two. 55 of 57 were found, and missed by 0.13 eV on average (10% of the gap), and by up to 0.67. DD-r²SCAN's missed by 0.13, HISS's by 0.18 and r²SCAN's by 0.28. Differences within a host missed by 0.14 eV, which is 90% of their mean size, though those over 0.2 eV had the right sign in 93% of pairs. The only three in oxides (Ga₂O₃ and ZnO) were all about 0.4 eV too shallow (34 to 71% of their depth). HSE06's gaps of GaN and AlN are 8% too narrow, and the other hybrids' 5 to 16% too wide. Oxides' gaps may be further off.", "relaxation_energies": "Missed. 20 were too large by 0.17 eV on average (53% of the measured mean), as an offset and not a factor, and the other hybrids' were larger still. In GaN about 0.07 eV of that comes from how the measured ones are defined. Changes within a host were good to 28%, and those over 0.1 eV had the right sign in 96% of pairs. Ten phonon energies were 37% too low, largely as they leave out the ions beyond the cell.", "light": "Missed. All 16 energies were too low, by 0.45 eV on average (17%; DD-r²SCAN's missed by 12% and HISS's by 11%) and by up to 1.3 in ZnO, though changes over 0.2 eV within a host all had the right sign. Ten widths in GaN were within 11% on average, but their order was unreliable.", "cross_sections": "Missed badly. 30 of 44 got a value. The 16 that release under three times their relaxation energy were off by a median factor of 10, and by up to 10⁵. The other 14 were off by a median factor of about 6,000, and by up to 10¹⁰ or more, nearly all too low, as were all 7 at attractive centres.", "barriers": "Missed. The cross-sections' own had a value for only 11, which missed by 0.02 eV on average, or as much as their size. Of the 16 classical barriers on the curves, 8 were under 0.1 eV, and the rest were 0.12 to 2.3 eV. So a high barrier or a small cross-section here doesn't show that the real capture is slow."}, "known_error": "A random sample, of 69 levels of 25 defects, was repeated in HSE06 in a cell about twice as large, at one k-point. In gaps over 2 eV the levels moved by 0.3% of the gap on average, the relaxation energies by 1.5% of their mean and the barriers by 5% of theirs. In narrower gaps those were 1.3%, 7% and 27%, the last mostly in a few cases. Cross-sections typically moved under twofold, but at worst by over 10⁵ (in Ge). By the later, fuller set of those repeats, about one in nine distances between the minima, and one in seven Huang–Rhys factors, moved by 10% or more. Searching 26 crossings in all coordinates changed their barriers by about 20% of their mean, and lowered 5 by over 0.1 eV. In a small cell, VASP's HSE06 repeated 172 sums of the two relaxation energies to 0.3% of their mean in the wider gaps, and to 0.5% in the narrower. In one more it ended in another electronic state, and was 55% higher. A barrier that rests on an extended curve is rough. Searching 61 defects again, with three times the random moves, found a lower state at 7 of their 183 stable charges (4%).", "definitions": "Q is the mass-weighted distance along the straight line from the higher charge's minimum (x = 0) to the lower's (x = 1). A charge's relaxation energy is its energy at the other's structure above its own minimum. Its phonon energy is from the cell's curvature along Q about that minimum, and its Huang–Rhys factor counts the phonons in its relaxation. A barrier on the curves is the least classical energy at which the two states meet, with the carrier at its band's edge. Tunnelling or a crossing off the line can make a real activation energy far lower, and a repulsive centre's field adds to it. Marcus's is (released − λ)²/4λ, for the mean relaxation energy λ, where the two are within twofold. A capture is inverted if it releases more than the final charge's relaxation energy. Light's energies are vertical ones, between the level and that band's edge. They're given where they lie in the gap and both charges keep the carrier on the defect, and don't show that it glows. A width is at half height, for a Gaussian. It takes one vibration along the line for all those in the cell, and so is narrower than they would give wherever soft and stiff ones both take part. A cross-section is for direct capture by many phonons alone, into one final structure, and is the coefficient over √(3kT/m), with the density-of-states mass. It leaves out capture through excited or hydrogen-like states, other vibrations, Auger capture and light, so a real one can be far larger. The carrier is taken to be in its band, though many oxides trap holes by themselves. A host's atom between the sites, with an empty site beside it, has sometimes just swung aside by about 1 Å, with its bonds whole. A small v is a vacancy.", "band_gap_eV": {"HSE06": 3.14, "DD-r²SCAN": 3.5, "HISS": 3.68, "r²SCAN": 2.61}, "level_above_valence_band_eV": {"HSE06": 1.36, "DD-r²SCAN": 1.5, "HISS": 1.59, "r²SCAN": 1.04}, "distance_between_the_minima_u½Å": {"HSE06": 1.15, "DD-r²SCAN": 1.12, "HISS": 1.17, "r²SCAN": 1.04}, "longest_move_of_an_atom_Å": {"HSE06": 0.1, "DD-r²SCAN": 0.1, "HISS": 0.1, "r²SCAN": 0.09}, "part_of_each_relaxation_energy_from_ions_beyond_the_cell_eV": 0.09, "states": [{"charge": 0, "net_spin_μB": 1, "structure_in_HSE06": "One Si lies on a 4-fold site of C, with 4 Si at 2.16 to 2.20 Å. One B lies on a 4-fold site of C, with 4 Si at 1.92 to 1.98 Å. Those two atoms are 2.95 Å apart.", "relaxation_energy_eV": {"HSE06": 0.4, "DD-r²SCAN": 0.41, "HISS": 0.45, "r²SCAN": 0.35}, "phonon_energy_meV": {"HSE06": 44, "DD-r²SCAN": 46, "HISS": 47, "r²SCAN": 45}, "Huang_Rhys_factor": {"HSE06": 7.8, "DD-r²SCAN": 7.7, "HISS": 8.5, "r²SCAN": 6.6}}, {"charge": -1, "net_spin_μB": 0, "structure_in_HSE06": "One Si lies on a 4-fold site of C, with 4 Si at 2.15 Å. One B lies on a 4-fold site of C, with 4 Si at 1.89 to 1.92 Å. Those two atoms are 3.12 Å apart.", "relaxation_energy_eV": {"HSE06": 0.44, "DD-r²SCAN": 0.45, "HISS": 0.49, "r²SCAN": 0.39}, "phonon_energy_meV": {"HSE06": 48, "DD-r²SCAN": 50, "HISS": 51, "r²SCAN": 49}, "Huang_Rhys_factor": {"HSE06": 8.0, "DD-r²SCAN": 7.9, "HISS": 8.7, "r²SCAN": 6.9}}], "electron_capture": {"reaction": "B_C–Si_C(0) + e⁻ → B_C–Si_C(-1)", "centre": "neutral", "energy_released_eV": {"HSE06": 1.78, "DD-r²SCAN": 2.0, "HISS": 2.09, "r²SCAN": 1.56}, "Marcus's_barrier_eV": {"HSE06": 1.11, "DD-r²SCAN": 1.46, "HISS": 1.39, "r²SCAN": 0.95}, "emitted_light_eV": {"HSE06": 1.35, "DD-r²SCAN": 1.56, "HISS": 1.6, "r²SCAN": 1.17}, "its_width_at_0_K_eV": {"HSE06": 0.39, "DD-r²SCAN": 0.4, "HISS": 0.41, "r²SCAN": 0.38}, "absorbed_light_that_frees_the_carrier_eV": {"HSE06": 2.18, "DD-r²SCAN": 2.41, "HISS": 2.54, "r²SCAN": 1.92}, "doubts_on_the_cross_section": "In HSE06 the capture releases over three times its relaxation energy, where one vibration gives far too little, and other routes usually take over.", "direct_multiphonon_cross_section_at_300_K_cm²": {"HSE06": 3.9e-22, "DD-r²SCAN": 9e-24, "HISS": 8.6e-24, "r²SCAN": 5e-21}, "its_range_among_the_hybrids_in_decades": 1.7, "in_HSE06": {"coupling_eV_per_u½Å": 0.018, "coupling_taken_at": "B_C–Si_C(-1)", "Sommerfeld_factor_at_300_K": 1.0, "coefficient_at_300_K_cm³_per_s": 7.7e-15, "cross_section_cm²": {"150 K": 1.4e-22, "450 K": 1.7e-21}, "its_activation_energy_near_300_K_eV": 0.07}}, "hole_capture": {"reaction": "B_C–Si_C(-1) + h⁺ → B_C–Si_C(0)", "centre": "attractive", "energy_released_eV": {"HSE06": 1.36, "DD-r²SCAN": 1.5, "HISS": 1.59, "r²SCAN": 1.04}, "barrier_rests_on_an_extended_curve_in": "HSE06, DD-r²SCAN, HISS and r²SCAN", "Marcus's_barrier_eV": {"HSE06": 0.52, "DD-r²SCAN": 0.67, "HISS": 0.66, "r²SCAN": 0.3}, "emitted_light_eV": {"HSE06": 0.96, "DD-r²SCAN": 1.09, "HISS": 1.14, "r²SCAN": 0.69}, "its_width_at_0_K_eV": {"HSE06": 0.36, "DD-r²SCAN": 0.37, "HISS": 0.39, "r²SCAN": 0.34}, "absorbed_light_that_frees_the_carrier_eV": {"HSE06": 1.8, "DD-r²SCAN": 1.94, "HISS": 2.08, "r²SCAN": 1.44}, "doubts_on_the_cross_section": "In HSE06 the capture releases over three times its relaxation energy, where one vibration gives far too little, and other routes usually take over. An attractive centre often captures much faster through its hydrogen-like states.", "direct_multiphonon_cross_section_at_300_K_cm²": {"HSE06": 2e-17, "DD-r²SCAN": 2.1e-18, "HISS": 1.9e-18, "r²SCAN": 6.6e-16}, "its_range_among_the_hybrids_in_decades": 1.0, "in_HSE06": {"coupling_eV_per_u½Å": 0.062, "coupling_taken_at": "B_C–Si_C(0)", "Sommerfeld_factor_at_300_K": 13.0, "coefficient_at_300_K_cm³_per_s": 1.8e-10, "cross_section_cm²": {"150 K": 2.1e-17, "450 K": 3.2e-17}, "its_activation_energy_near_300_K_eV": 0.02}}, "agreement_between_methods": {"the_level_lies": {"in the gap's lower half": "HSE06, DD-r²SCAN, HISS and r²SCAN"}, "the_lower_barrier_on_the_curves_is": {"the hole's": "HSE06, DD-r²SCAN, HISS and r²SCAN"}, "the_electron's_capture_is": {"inverted": "HSE06, DD-r²SCAN, HISS and r²SCAN"}, "the_hole's_capture_is": {"inverted": "HSE06, DD-r²SCAN, HISS and r²SCAN"}, "range_of_λ_among_the_hybrids_as_percent_of_its_mean": 12}, "atoms_in_HSE06": {"orbital_that_takes_the_carrier": "By Löwdin's projections at x = 0.5 and one k-point, which can make like atoms differ, it has 21% on B1 (mostly p), 18% on Si1 (mostly p), 13% on Si2 (mostly p), 8% on Si5 (mostly p) and 6% on Si8 (mostly p), and 5% on the half of the atoms that is furthest from the defect.", "bonds_and_near_distances_that_change_most_Å_from_0_to_-1": ["Si5–B1 1.979 → 1.893", "Si1–Si8 2.202 → 2.147", "Si1–Si2 2.192 → 2.151", "C3–Si2 1.848 → 1.886", "C2–Si2 1.845 → 1.879", "C1–Si9 1.883 → 1.852"], "columns": "atom | place at x = 0, in Å from the defect's middle | move to x = 1, in Å | moments at x = 0 and 1, in μB", "nearest_atoms": ["Si1 | -0.75 -1.27 -0.01 | -0.07 -0.06 0.03 | 0.16 0.00", "B1 | 0.75 1.27 0.01 | 0.01 0.10 0.03 | 0.17 0.00", "Si2 | -0.91 0.75 0.84 | 0.05 -0.06 -0.05 | 0.13 0.00", "Si3 | 2.32 0.39 0.70 | -0.03 0.03 -0.01 | 0.02 0.00", "Si4 | 0.72 1.31 -1.93 | 0.00 0.01 0.04 | 0.02 0.00", "Si5 | 0.70 3.13 0.69 | 0.04 0.02 -0.02 | 0.10 0.00", "Si6 | 0.96 -2.34 0.76 | -0.02 0.00 -0.01 | 0.01 0.00", "Si7 | -0.81 -1.33 -2.16 | 0.00 -0.01 0.03 | 0.01 0.00", "Si8 | -2.54 -2.31 0.74 | -0.02 -0.06 -0.01 | 0.07 0.00", "C1 | 2.26 3.98 0.03 | 0.03 0.06 0.00 | 0.04 0.00", "C2 | -2.44 1.39 0.03 | 0.01 0.00 0.00 | 0.02 0.00", "C3 | -0.84 0.47 2.66 | 0.01 0.00 -0.01 | 0.02 0.00", "Si9 | 2.26 5.76 0.66 | 0.01 0.02 0.00 | 0.01 0.00"]}, "curves_in_HSE06": {"columns": "x | Q in u½Å | the cell's energy in eV above its own minimum, of B_C–Si_C(0) | of B_C–Si_C(-1). Brackets mark a point that the curve leaves out, as one charge's electrons are changing their state there or before it, and a dash one that wasn't obtained.", "points": ["-3.08 | -3.53 | 2.516 | (4.540)", "-2.19 | -2.50 | 1.375 | 3.098", "-1.41 | -1.61 | 0.591 | 1.886", "-0.67 | -0.77 | 0.138 | 0.950", "0.00 | 0.00 | 0.000 | 0.351", "0.25 | 0.29 | 0.019 | 0.199", "0.50 | 0.57 | 0.078 | 0.090", "0.75 | 0.86 | 0.175 | 0.023", "1.00 | 1.15 | 0.311 | 0.000", "1.62 | 1.86 | 0.821 | 0.145", "2.26 | 2.59 | (1.544) | 0.608", "2.90 | 3.32 | – | 1.409", "3.56 | 4.08 | – | 2.610"]}, "host_crystal": {"primitive_cell_Å": ["3.0779 0.0000 0.0000", "-1.5390 2.6655 0.0000", "0.0000 0.0000 10.0772"], "supercell_matrix": [[0, 4, 0], [2, -1, -1], [-5, -2, 0]], "nearest_image_Å": 12.3, "means_over_directions_in_r²SCAN": {"optical_permittivity": 6.64, "static_permittivity": 10.0, "mean_longitudinal_optical_phonon_meV": 121}, "masses_of_one_band_and_valley_in_HSE06": {"electron": {"density_of_states": 0.35, "harmonic_mean": 0.34}, "hole": {"density_of_states": 1.6, "harmonic_mean": 0.68}}}, "run_times": ["HSE06 relaxation and search for lower electronic states in our DFT code, 3 runs (160 atoms): 21 to 30 s each on one H100.", "HSE06 in our DFT code: both charges' relaxations, the points of both curves, and the searches for lower electronic states (160 atoms): 168 s on one H100.", "HSE06 relaxation of the perfect supercell, and band edges in the primitive cell, in our DFT code (160 atoms): 12 s on one H200.", "HSE06 electron–phonon couplings with the band edges in our DFT code (160 atoms): 96 s on one H100.", "DD-r²SCAN in our DFT code: both charges' relaxations, the points of both curves, and the searches for lower electronic states (160 atoms): 204 s on one H100.", "DD-r²SCAN relaxation of the perfect supercell, and band edges in the primitive cell, in our DFT code (160 atoms): 15 s on one H100.", "HISS in our DFT code: both charges' relaxations, the points of both curves, and the searches for lower electronic states (160 atoms): 210 s on one H100.", "HISS relaxation of the perfect supercell, and band edges in the primitive cell, in our DFT code (160 atoms): 33 s on one H200.", "r²SCAN in our DFT code: both charges' relaxations, the points of both curves, and the searches for lower electronic states (160 atoms): 976 s on 32 vCPUs (Intel Xeon 6975P-C).", "r²SCAN relaxation of the perfect supercell, and band edges in the primitive cell, in our DFT code (160 atoms): 17 s on 32 vCPUs (AMD EPYC)."]}